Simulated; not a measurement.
{"formula": "Y2Sc2BiP", "space_group": "I4mm", "property": "magnetic ordering temperature, exchange couplings and magnons", "method": {"name": "r²SCAN linear response, with a classical Monte Carlo", "program": "The DFT code and UppASD 6.0.2"}, "notes": ["The spins are turned slightly, with all the electrons free to relax, and the energy is mapped on E = −Σ J e·e over pairs of unit vectors, so a positive J favours parallel spins.", "The Curie–Weiss temperature is much rougher than an ordering temperature, and can have the wrong sign where couplings compete.", "A coupling's neighbours are the number of such pairs that an atom of its first site has, on average.", "An element's sites are numbered as they come in the structure.", "The values leave out spin–orbit coupling.", "The remaining notes are on the crystal's structure and ground state.", "r²SCAN can give a metal moments that are too large, or that the real one lacks, and can choose the wrong order."], "caution": "Some of these results are doubtful; see the notes after them.", "structure": {"cell": {"a": 4.239, "c": 16.054}, "sites": [["Y", "2a", 0, 0, 0], ["Y", "2a", 0, 0, 0.3622], ["Sc", "4b", 0, 0.5, 0.1605], ["Bi", "2a", 0, 0, 0.8005], ["P", "2a", 0, 0, 0.5454]], "relaxed_in": "r²SCAN", "starting_structure": "a calculated one from the Open Quantum Materials Database"}, "values": {"neel_temperature_K": 234, "mean_field_temperature_K": 376, "curie_weiss_temperature_K": 277, "model_keeps_the_order": true, "magnon_bandwidth_meV": 701, "fastest_magnon_speed_km_per_s": 44, "mean_spins_with_what_they_induce_μB": {"Sc": 0.64}, "chief_couplings": [{"pair": "Sc–Sc", "distance_Å": 3.0, "neighbours": 4, "spins": "parallel", "J_meV": 25.6}, {"pair": "Sc–Sc", "distance_Å": 4.24, "neighbours": 2, "spins": "parallel", "J_meV": -17.3}, {"pair": "Sc–Sc", "distance_Å": 4.24, "neighbours": 2, "spins": "parallel", "J_meV": 6.3}, {"pair": "Sc–Sc", "distance_Å": 6.7, "neighbours": 8, "spins": "parallel", "J_meV": 0.46}, {"pair": "Sc–Sc", "distance_Å": 8.57, "neighbours": 8, "spins": "opposed", "J_meV": -0.6}, {"pair": "Sc–Sc", "distance_Å": 10.46, "neighbours": 16, "spins": "opposed", "J_meV": -0.46}]}, "ground_state": {"method": "r²SCAN", "program": "dft", "energy_above_hull_meV_per_atom": 79, "magnetic_order": "antiferromagnetic"}, "notes_on_the_results": {"notes": ["In this calculation it is a metal. The moment on Y2 (0.28 μB) counts as induced, and not as a spin. Induced moments are by Hirshfeld's partitioning.", "All of one atom's couplings add up to: Sc +97.1 meV. In such a sum each counts as positive where it favours this order. The model fades them out between 12 and 24 Å, and each sum is of the faded ones, though the chief couplings are given whole. In the model, parallel spins lie 13 meV per spin above this order, with the structure held.", "In the model this order is stable against every small turn, so no spiral, canting or other order lies lower.", "Moments this small change their size as they turn, which the model leaves out, so the temperatures may be wrong by a factor of two or more. Couplings that oppose this order cancel 32% of those that favour it. The Monte Carlo's figure is sensitive to errors in that share.", "The magnons are from linear spin-wave theory without anisotropy. The higher magnons would be broadened by the electrons' spin flips. The model holds these small moments at a fixed size, so its magnons may be far off.", "The response is on a k-mesh of 288 points, with a smearing of 0.1 eV.", "A metal's distant couplings converge slowly. In our test on 142 metals of up to 16 atoms, by the force theorem, a k-mesh 1.5 times as fine, with the couplings faded out by 36 Å, changed the mean-field temperature by a median 1%. It changed those stiffnesses and magnon speeds that we would give as values by a median 3%, and one in ten by over 14%, and it reversed the order's stability against small turns in 9 of the metals."]}, "run_times": {"this_property": ["r²SCAN single point (12 atoms, 50 k-points, spin-polarised, light settings): 16 s on 4 vCPUs (AMD EPYC).", "r²SCAN single point with exchange couplings (12 atoms, 288 k-points, spin-polarised): 9.5 min on 16 vCPUs (Intel Xeon).", "UppASD, classical Heisenberg Monte Carlo temperature scan with the model's ground state and spin waves (4 spins and 1,536 couplings per cell, supercells of some thousands of spins): 7.0 min on 2 vCPUs (AMD EPYC).", "Together these used 2.8 vCPU-hours."]}}